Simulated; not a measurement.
{"formula": "La2Ni3IrGe4", "space_group": "P4mm", "property": "optical response and colour of a metal", "method": {"name": "r²SCAN", "program": "dft", "known_error": "In our tests on 21 metals, its reflectance near 633 nm missed the measured one by 4 percentage points in the median, but by 19 to 28 in copper, TiN and AuAl₂, and in an earlier test by 38 in VN."}, "notes": ["The spectrum is that of independent particles, without local fields or spin–orbit coupling. The free electrons' damping isn't calculated, but taken as 0.1 eV. The transitions between bands are smeared by 0.1 eV, and their lifetimes, which would smooth peaks and dips, are left out.", "A reflectance is a flat surface's at normal incidence, and the colour is that of its mirror reflection in daylight. They and ε are means over polarisations. The film is free-standing and has that mean ε, and the sunlight is AM1.5G. The sphere is far smaller than the wavelength, and a value for a range is a mean over photon energy.", "r²SCAN misplaces the f levels of La, so the transitions from or to them are unreliable.", "The lowest plasmon is taken as the first energy at which ε₁ rises through zero with an ε₂ under 2, or under 5 if that zero is sharp. The strongest peak of energy loss can lie far higher. Over 8 eV ε₁ often grazes zero, so the plasmon can be many eV wide, and another zero could have counted. Its energy hasn't been tested against measurement."], "structure": {"cell": {"a": 4.259, "c": 9.709}, "sites": [["La", "1a", 0, 0, 0], ["La", "1b", 0.5, 0.5, 0.4952], ["Ni", "1a", 0, 0, 0.6191], ["Ni", "2c", 0.5, 0, 0.2495], ["Ir", "1b", 0.5, 0.5, 0.8738], ["Ge", "1a", 0, 0, 0.3684], ["Ge", "1b", 0.5, 0.5, 0.1312], ["Ge", "2c", 0.5, 0, 0.7374]], "relaxed_in": "r²SCAN", "starting_structure": "a calculated one, made by putting other elements into a structure from the Materials Project or the Crystallography Open Database and relaxing it with the learned potential PET-OMat"}, "values": {"unscreened_plasma_energy_of_free_electrons_eV": 4.03, "least_unscreened_plasma_energy_over_polarisations_eV": 2.57, "polarisation_of_plasmon_and_onset": "across c", "lowest_plasmon_eV": 15.41, "interband_onset_eV": null, "reflectance_percent": {"450 nm": 37, "550 nm": 49, "633 nm": 53, "650 nm": 53}, "permittivity_at_633_nm": {"ε1": -3.3, "ε2": 14}, "interband_ε2": {"0.5 eV": 85, "0.75 eV": 49, "1 eV": 33, "1.25 eV": 23, "1.5 eV": 16, "2 eV": 13, "3 eV": 9.9, "5 eV": 9.1}, "plasmonic_quality_−ε1/ε2_at_633_nm": 0.23, "colour_CIELAB": {"L*": 75, "a*": 0, "b*": 11, "C*": 11}, "sunlight_absorbed_by_an_opaque_piece_percent": 42, "daylight_through_a_10_nm_film_percent": 36, "width_of_hyperbolic_range_eV": 0.0, "absorption_of_a_small_sphere_in_water_um2_per_um3": {"400 to 700 nm": 21, "700 to 1350 nm": 6.8}, "mean_interband_ε2_from_800_to_2500_nm": 37}, "ground_state": {"method": "r²SCAN", "program": "dft", "energy_above_hull_meV_per_atom": 37, "magnetic_order": "none"}, "notes_on_the_results": {"notes": ["The free electrons' plasma energy is 4.03 eV (4.6 across c and 2.6 along c). The plasmon is given for light polarised across c, where the crystal conducts best. That polarisation's ε₁ first rises through zero at 2.66 eV, but with an ε₂ of 8.3 that is too damped to count as a plasmon. The lowest zero that is sharp, or has little loss, is the plasmon at 15.41 eV.", "Up to 8 eV, the mean ε₂ of the transitions between bands has a local peak of 11 at 4.5 eV. For light polarised across c, the ε₂ of the transitions between bands is already over 1 at 0.3 eV, the lowest energy that is looked at, so no onset is given. A clear window, in which it stays under 1 just above the plasmon, is looked for only where the plasmon lies under 5 eV.", "At 633 nm, depending on the polarisation, it reflects 55% across c and 49% along c, a contrast of 6 points.", "The absorption of a small sphere of it in water has no strong, clear peak between 0.5 and 5 eV, but rises to 50 μm² per μm³ by 5 eV. The sphere's plasmon needs ε₁ near −3.5 and a small ε₂.", "From 4.64 eV to 5.56 eV, ε₁ is negative for one polarisation and positive for another, and that is the widest of several such stretches. But to count as hyperbolic it has to be larger in size than ε₂ in both, and no such range is 0.05 eV wide. Within that stretch it comes nearest at 4.85 eV, where ε is 1.1 + 9.5i across c and −1.1 + 9.8i along c."]}, "run_times": {"this_property": ["r²SCAN single point with independent-particle optics (10 atoms, 384 k-points, 192-point k-mesh for the optics, 175 bands, k·p interpolation between the k-points): 2.3 min on 4 vCPUs (AMD EPYC)."]}}